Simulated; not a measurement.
{"formula": "Sr2CaMg6", "space_group": "P6/mmm", "property": "optical response and colour of a metal", "method": {"name": "r²SCAN", "program": "dft", "known_error": "In our tests on 21 metals, its reflectance near 633 nm missed the measured one by 4 percentage points in the median, but by 19 to 28 in copper, TiN and AuAl₂, and in an earlier test by 38 in VN."}, "notes": ["The spectrum is that of independent particles, without local fields or spin–orbit coupling. The free electrons' damping isn't calculated, but taken as 0.1 eV. The transitions between bands are smeared by 0.1 eV, and their lifetimes, which would smooth peaks and dips, are left out.", "A reflectance is a flat surface's at normal incidence, and the colour is that of its mirror reflection in daylight. They and ε are means over polarisations. The film is free-standing and has that mean ε, and the sunlight is AM1.5G. The sphere is far smaller than the wavelength, and a value for a range is a mean over photon energy. The dip is the lowest clear local minimum from 390 to 750 nm, and its place is only rough.", "The lowest plasmon is taken as the first energy at which ε₁ rises through zero with an ε₂ under 2, or under 5 if that zero is sharp. The strongest peak of energy loss can lie far higher. Over 8 eV ε₁ often grazes zero, so the plasmon can be many eV wide, and another zero could have counted. Its energy hasn't been tested against measurement."], "structure": {"cell": {"a": 9.381, "c": 3.716}, "sites": [["Sr", "2c", "1/3", "2/3", 0], ["Ca", "1a", 0, 0, 0], ["Mg", "6k", 0.3288, 0, 0.5]], "relaxed_in": "r²SCAN", "starting_structure": "a calculated one from the Alexandria database"}, "values": {"unscreened_plasma_energy_of_free_electrons_eV": 3.98, "least_unscreened_plasma_energy_over_polarisations_eV": 3.67, "polarisation_of_plasmon_and_onset": "along c", "lowest_plasmon_eV": 9.71, "interband_onset_eV": null, "reflectance_percent": {"450 nm": 64, "550 nm": 67, "633 nm": 70, "650 nm": 71}, "permittivity_at_633_nm": {"ε1": -9.6, "ε2": 7.7}, "dip_in_reflectance": {"wavelength_nm": 500, "reflectance_percent": 61}, "interband_ε2": {"0.5 eV": 100, "0.75 eV": 52, "1 eV": 29, "1.25 eV": 18, "1.5 eV": 9.1, "2 eV": 7.5, "3 eV": 4.4, "5 eV": 1.9}, "plasmonic_quality_−ε1/ε2_at_633_nm": 1.3, "colour_CIELAB": {"L*": 85, "a*": 3, "b*": 2, "C*": 4}, "sunlight_absorbed_by_an_opaque_piece_percent": 24, "daylight_through_a_10_nm_film_percent": 45, "width_of_hyperbolic_range_eV": 0.0, "absorption_of_a_small_sphere_in_water_um2_per_um3": {"400 to 700 nm": 32, "700 to 1350 nm": 3.6}, "mean_interband_ε2_from_800_to_2500_nm": 36}, "ground_state": {"method": "r²SCAN", "program": "dft", "energy_above_hull_meV_per_atom": 111, "magnetic_order": "none"}, "notes_on_the_results": {"notes": ["The free electrons' plasma energy is 3.98 eV (3.7 across c and 4.5 along c). The plasmon is given for light polarised along c, where the crystal conducts best. With the transitions between bands, the lowest plasmon lies at 9.71 eV, where that polarisation's ε₁ rises through zero and ε₂, with the free electrons' part, is 0.15.", "For light polarised along c, the ε₂ of the transitions between bands is already over 1 at 0.3 eV, the lowest energy that is looked at, so no onset is given. A clear window, in which it stays under 1 just above the plasmon, is looked for only where the plasmon lies under 5 eV.", "At 633 nm, by axis, ε is −8.0 + 7.9i across c and −13 + 7.1i along c. Depending on the polarisation, it reflects 66% across c and 78% along c, a contrast of 13 points by the unrounded values.", "Between 0.5 and 5 eV, a small sphere of it in water absorbs with its most prominent peak at 4.64 eV, where its cross-section for each volume is 184 μm² per μm³ and ε is −2.8 + 2.1i for the polarisation that absorbs most. The sphere's plasmon needs ε₁ near −3.5 and a small ε₂."]}, "run_times": {"this_property": ["r²SCAN single point with independent-particle optics (9 atoms, 300 k-points, 139 bands, k·p interpolation between the k-points): 3.4 min on 4 vCPUs (Intel Xeon)."]}}